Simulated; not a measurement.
{"formula": "PO2", "space_group": "P2_1/m", "property": "band gap", "method": {"name": "HSE06, without phonons or spin–orbit coupling, but for the values that name the coupling", "program": "dft"}, "notes": ["HSE06's band edges were sought on its k-mesh, at points where the ground state's bands lie at or near their edges, and where its own levels pointed to a narrower gap. So a place that symmetry doesn't fix is usually taken from those bands, and is only rough.", "Coordinates of k are in the reciprocal axes of the conventional cell."], "caution": "The crystal's structure or ground state is in some doubt; see the notes after the results.", "structure": {"cell": {"a": 4.483, "b": 6.414, "c": 5.027, "beta": 90.81}, "sites": [["P", "2e", 0.2179, 0.25, 0.3878], ["P", "2e", 0.7259, 0.25, 0.7736], ["O", "2e", 0.3794, 0.25, 0.6707], ["O", "2e", 0.8803, 0.25, 0.4737], ["O", "4f", 0.2857, 0.0567, 0.232]], "relaxed_in": "r²SCAN+rVV10", "starting_structure": "a calculated one from the Alexandria database"}, "values": {"band_gap_eV": 6.17, "gap_type": "indirect", "valence_top_at": "near k = (0, 0.4, 0.5)", "conduction_bottom_at": "zone-boundary point k = (0.5, 0.5, 0)", "least_direct_gap_eV": 6.23, "least_direct_gap_at": "near k = (0, 0.38, 0.5)", "band_gap_with_spin_orbit_eV": 6.17}, "ground_state": {"method": "r²SCAN+rVV10", "program": "dft", "energy_above_hull_meV_per_atom": 101, "band_gap_eV": 5.13, "magnetic_order": "none"}, "notes_on_the_results": {"notes": ["Spin–orbit coupling doesn't change the gap in r²SCAN on this structure, and so is taken not to change HSE06's.", "The remaining notes are on the crystal's structure and ground state.", "Another structure of this formula, one built by analogy in space group Pnma, lies 93 meV per atom below the crystal."], "on_the_method": {"known_error": "In our tests on 19 crystals other than halides to which it gave over 6 eV, HSE06 missed the measured gap, mostly an edge of absorption, by 0.65 eV on average, and was usually too narrow."}}, "run_times": {"this_property": ["HSE06 single point with band energies (12 atoms, 45 k-points, bands at 10 k-points): 11 s on 16 vCPUs (Intel Xeon).", "r²SCAN single point, 2 runs (12 atoms): 7 s (72 k-points) and 10 s (280 k-points) on 4 vCPUs (AMD EPYC).", "r²SCAN single point with band energies (12 atoms, 72 k-points, bands at 147 k-points): 6 s on 16 vCPUs (AMD EPYC).", "r²SCAN single point with band energies, 4 runs (12 atoms, 72 k-points): from 4 s (bands at 10 k-points) to 9 s (bands at 40 k-points) on 4 vCPUs (AMD EPYC), summing to 26 s.", "r²SCAN+SOC single point with band energies (12 atoms, 72 k-points, with a search for the band edges over many further k-points): 8 s on 16 vCPUs (AMD EPYC).", "Together these used 9.5 vCPU-minutes.", "Of these, the runs added for a study of the band edges with spin–orbit coupling (methods run: r²SCAN, r²SCAN+SOC) used 6.6 vCPU-minutes.", "A calculation may also rest on runs that weren't added for it."]}}